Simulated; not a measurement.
{"formula": "Ag2HgGeTe2Se2", "space_group": "C2", "property": "Pockels effect", "method": {"name": "r²SCAN perturbation theory for χ⁽²⁾, the Raman tensors and the Born charges, and r²SCAN+rVV10 finite displacements for the vibrations at Γ, in a clamped cell at 0 K and at low optical frequency", "program": "The DFT code, with our own scripts for combining those by Veithen, Gonze and Ghosez's formula", "known_error": "The error of these figures isn't known, since our tests against measurement counted no such run."}, "notes": ["If spin–orbit coupling, which this response leaves out, makes the real gap narrower than r²SCAN's is without it, the electrons' response is probably larger, and if it closes or inverts the gap these values don't hold.", "The remaining notes are on the crystal's structure and ground state.", "The ground state's two gaps alone don't show whether spin–orbit coupling has inverted the bands.", "r²SCAN+rVV10 puts Cu's and Ag's filled d levels too high, so such a compound's gap is typically 0.6 to 1.1 eV too narrow, and can close."], "caution": "Some of these results are doubtful; see the notes after them.", "values": {"largest_r_pm_per_V": null, "largest_n3r_pm_per_V": null, "largest_n3r_over_the_permittivity_along_the_field_pm_per_V": null}, "structure": {"cell": {"a": 13.499, "b": 6.108, "c": 6.079, "beta": 115.28}, "sites": [["Ag", "4c", 0.2451, 0, 0.2891], ["Hg", "2a", 0, 0.4065, 0], ["Ge", "2b", 0, 0.9214, 0.5], ["Te", "4c", 0.1357, 0.1824, 0.8364], ["Se", "4c", 0.1112, 0.7208, 0.3556]], "relaxed_in": "r²SCAN+rVV10", "starting_structure": "a calculated one from the Open Quantum Materials Database"}, "ground_state": {"method": "r²SCAN+rVV10", "program": "dft", "energy_above_hull_meV_per_atom": 32, "magnetic_order": "none"}, "notes_on_the_results": {"notes": ["This run failed a check, so its figures are only in these notes, as calculated, and aren't given as values. In r²SCAN+rVV10 the gap is only 0.23 eV, under our limit of 0.3 eV, below which a response of third order may be far off. In r²SCAN+rVV10 the least direct gap is only 0.23 eV, under our limit of 0.7 eV, below which a response of third order depends strongly on the gap, and may not be converged. In r²SCAN+rVV10 the least direct gap is only 0.23 eV, under our limit of 0.3 eV, below which the response to a field may not be converged.", "The electrons' response keeps r²SCAN's own gap, which is about 0.2 eV on its k-mesh, though a mesh can miss the band edges. The cell is clamped, as above its acoustic resonances, so the part that a piezoelectric strain adds is left out.", "r in pm/V, with its electrons' and its ions' parts in brackets, and x along a, y along b and z normal to both: r₄₃ = −28.2 (−9.75, −18.4), r₃₂ = −15.8 (−9.05, −6.74), r₄₁ = −11.4 (−2.84, −8.57), r₁₂ = −7.15 (−5.37, −1.78), r₂₂ = −3.73 (−2.65, −1.08), r₆₁ = −3.61 (−5.46, +1.85), and the other independent entries are smaller.", "The largest coefficient for any polarisation of the light and direction of the field is 32.1 pm/V, for light polarised at θ = 43° from z and φ = 86° from x, and a field at θ = 29° from z and φ = 42° from x. The clamped permittivity along that field is 22.1.", "Of that coefficient, taken as positive, the electrons give +11.8 pm/V and the ions +20.2. The ions' largest part comes from the vibration at 18 cm⁻¹ (+17.9 pm/V, with its kinetic energy 48% on Hg, 26% on Ag and 18% on Te). An assumed error of 0.06 eV/Å² in the force constants could change the largest r by about 6.93 pm/V.", "The electrons' refractive index n at low frequency is 3.436 for light polarised at θ = 59° from z and φ = 180° from x; 3.525 along b; 3.697 at θ = 31° from z and φ = 0° from x (x lies along a, and z is normal to a and b). A field E changes the refractive index n by −n³rE/2.", "The product n³r reaches 1486 pm/V, for about the same light and field as r.", "The ratio of n³r to the clamped permittivity along the field reaches 68.1 pm/V, for light polarised at θ = 42° from z and φ = 78° from x, and a field at θ = 42° from z and φ = 39° from x. There n is 3.603, the clamped permittivity is 21.4, and r is 31.1 pm/V, of which the electrons give +12.2 pm/V and the ions +18.9. The ions' largest part comes from the vibration at 18 cm⁻¹ (+15.9 pm/V, with its kinetic energy 48% on Hg, 26% on Ag and 18% on Te). An assumed error of 0.06 eV/Å² in the force constants could change the r in the largest n³r over the permittivity by about 6.37 pm/V.", "The remaining notes are on the crystal's structure and ground state.", "The crystal's relaxation moved far from the starting structure."]}, "run_times": {"this_property": ["r²SCAN DFPT Raman tensors and χ⁽²⁾ with their ground state (8 atoms, 4×4×4 k-mesh, 7×7×7 k-mesh for the density and further k-points of its own for the field's response): 36 min on 16 vCPUs (AMD EPYC).", "r²SCAN+rVV10 finite-difference Γ-point phonons with their ground state, 2 runs (8 atoms): 4.4 min (200 k-points) and 14 min (720 k-points) on 16 vCPUs (AMD EPYC).", "r²SCAN DFPT permittivity and Born charges with their ground state (8 atoms, 200 k-points, 10×10×10 k-mesh for the density and further k-points of its own for the field's response): 3.3 min on 16 vCPUs (AMD EPYC).", "Together these used 16 vCPU-hours."]}}